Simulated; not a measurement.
{"formula": "LiAl3", "space_group": "Pm-3m", "property": "relaxed structure and ground state", "method": {"name": "BLYP", "program": "dft", "in_general": "The crystal is relaxed with density functional theory in a plane-wave PAW code, using BLYP, a GGA functional, with spin. DFT starts from a learned potential's guess (PET-MAD or PET-OMat) where that lies near the starting structure, and from the starting structure too where the guess goes far. A few collinear magnetic orders are tried wherever a moment survives, and the relaxation keeps the starting symmetry unless such an order lowers it. All this is at 0 K, for perfectly ordered crystals, without zero-point energy, spin–orbit coupling, a Hubbard U or long-range dispersion forces."}, "structure": {"cell": {"a": 4.084}, "sites": [["Li", "1a", 0, 0, 0], ["Al", "3c", 0, 0.5, 0.5]], "relaxed_in": "BLYP", "starting_structure": "a calculated one from the Materials Project", "before_relaxation": {"space_group": "Pm-3m", "cell": {"a": 3.996}, "sites": [["Li", "1a", 0, 0, 0], ["Al", "3c", 0, 0.5, 0.5]]}}, "values": {"volume_Å3_per_atom": 17.03, "density_g_per_cm3": 2.14, "formation_energy_eV_per_atom": -0.175, "band_gap_eV": 0.0, "magnetic_order": "none"}, "notes_on_the_results": {"notes": ["Relaxed LiAl₃: space group Pm-3m, 4 atoms in the primitive cell, 17.03 Å³ per atom, 2.14 g/cm³", "Neighbours: Li has 12 Al at 2.89 Å [cuboctahedron]. Al has 4 Li at 2.89 Å and 8 Al at 2.89 Å [cuboctahedron].", "Formation energy: −0.175 eV per atom, from bcc Li (space group Im-3m) and fcc Al (space group Fm-3m).", "Magnetism: no moments survive from a start with parallel spins.", "Band gap (BLYP): none, so it is a metal. The density of states at the Fermi level, averaged over about 0.1 eV, is 0.33 per eV per atom."]}, "run_times": {"this_calculation": ["BLYP single point, 3 runs (4 atoms): from 3 s (128 k-points, spin-polarised) to 4 s (500 k-points, light settings) on 4 vCPUs (AMD EPYC), summing to 11 s.", "BLYP relaxation, 2 runs (4 atoms, 5 steps): 5 s (686 k-points) and 7 s (3,456 k-points) on 4 vCPUs (AMD EPYC).", "BLYP single point with band energies (4 atoms, 686 k-points, bands at 140 k-points): 4 s on 4 vCPUs (AMD EPYC).", "Together these used 1.8 vCPU-minutes."]}}